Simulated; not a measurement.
{"material": "amorphous SiO₂/largely crystalline HfO₂ with an oxide layer of 75% Ac and 25% Ga", "family": "dipole layers between amorphous silica and largely crystalline hafnia", "design": {"dopant": "Ac", "codopant": "Ga", "share": 25}, "added_cations_1e14_per_cm2": {"Ac": 5.44, "Ga": 1.81}, "method": "Learned potentials made this structure. NEP89 quenched the two films, and PET-MAD relaxed them, and then, with every mass set to 25 u, melted the middle of the stack at 5000 K, held it at 3200 K for 4.5 ps, cooled it to 1400 K in 9 ps and then to 100 K, and relaxed it. r²SCAN at 500 eV (PAW, Γ point, dipole correction) then relaxed it for up to 12 steps, towards 0.12 eV/Å. Atoms tagged 0 stayed where the potentials put them, and those tagged 2 moved as one body. The undoped stacks' and crystalline oxides' values were calculated beforehand in the DFT code, with the same PAW files. A threshold shift is the vacuum step of a blank, which is the same stack with a layer of HfO₂, less this stack's.", "check_against_measurements": "This method missed its check: for six elements, differences between mean shifts were 0.32 V off, where 0.25 was allowed and predicting no change gives 0.44. That supports a large change's direction, and not its size. The other quantities are unchecked. No measured shift was compared for Ac. No measured shift was compared for Ga.", "limits": "There is no silicon channel, gate metal or fixed charge, and the layer was put at the interface by hand. The potentials have no explicit long-range electrostatics. PET-MAD's energies favour large dipoles more than r²SCAN's do, so it probably exaggerates differences between layers. The slab's free faces can set its gap. The melt's height is fixed by an assumed volume for each oxide, which the added thickness mostly repeats.", "note": "This is one small glass. Its step scatters from glass to glass by 0.6 to 1.2 V, depending on the layer, so only the mean of many is a prediction. A state's shares are as the DFT code divides it among the atoms, and another division would give other shares.", "zero_of_the_shifts": "The blank only adds HfO₂ to HfO₂, which should shift nothing, yet its vacuum step lies 0.26 ± 0.05 V from that of the stack with no layer, for an unknown cause. So the zero of these shifts is unsure by about that much, and those from the blank were mostly more negative than the measured ones.", "threshold_shift_of_all_cells_V": {"mean": -0.491, "standard_error": 0.072, "cells": 126, "mean_from_the_stack_with_no_layer": -0.238}, "r2SCAN": {"vacuum_step_hafnia_less_silica_eV": -1.399, "slab_gap_eV": 3.138, "highest_filled_state_shares": {"Si": 0.0, "O": 0.92, "Hf": 0.01, "Ac": 0.06, "Ga": 0.0}, "lowest_empty_state_shares": {"Si": 0.0, "O": 0.49, "Hf": 0.5, "Ac": 0.0, "Ga": 0.0}, "threshold_shift_V": -0.074, "largest_force_left_eV_per_angstrom": 0.684, "dopants": {"Ac": {"effective_coordination_number": 5.39, "oxygen_bond_angstrom": 2.506, "share_of_its_oxygens_on_Si": 0.12, "share_of_its_oxygens_on_Hf": 0.92}, "Ga": {"effective_coordination_number": 3.92, "oxygen_bond_angstrom": 1.861, "share_of_its_oxygens_on_Si": 0.25, "share_of_its_oxygens_on_Hf": 0.75}}, "Si_O_Si_bridges": 45, "oxygens_on_one_Si": 6, "O_O_bonds": 0}, "structure_from_the_learned_potentials": {"cell_angstrom": [10.5, 10.5, 30.0], "elements": "Si Si O O O O O Si O O Si O O O Si O O O Si O O Si Si O O O O Si O O O O Si O Si O Si O Si O O O O O Si O Si Si Si O O Si Si O O O O O O Si O O O O O Si O Si Si O Si O O O O Hf O Hf Hf Hf O O O O O O Hf Hf Hf O O O Hf Hf Hf O O O O O Hf O O O O Hf Hf O O Hf O Hf O O O Hf Hf O O O Hf Hf O O Hf O Hf Hf O Hf O Hf O O O O O O O O O O O O O O Ac O O O Ac Ga Ac O O O O O Ga Ac O O Ac Ac", "tags": "00011101010000001100100100011011000111101101111110000000010110110001011022212212211211211212211211212222111122221212121212111122212211111111222211111111111111111111", "positions_angstrom": [[7.484, 8.54, 6.45], [7.099, 0.85, 6.439], [1.597, 6.34, 6.108], [5.187, 0.582, 12.333], [5.35, 4.917, 12.396], [8.531, 0.139, 11.891], [4.735, 9.194, 9.117], [1.97, 9.421, 11.851], [6.748, 2.186, 5.572], [9.998, 2.444, 11.727], [2.865, 2.581, 6.575], [6.34, 3.605, 7.683], [8.898, 7.745, 6.497], [1.711, 3.65, 6.138], [1.023, 4.974, 6.75], [5.766, 0.5, 7.339], [2.761, 5.319, 12.501], [8.001, 5.805, 12.301], [5.43, 6.338, 6.214], [4.28, 2.982, 5.935], [3.595, 2.812, 12.735], [6.027, 9.98, 8.589], [9.657, 0.68, 8.269], [10.239, 4.508, 10.201], [5.428, 6.012, 7.829], [2.886, 7.628, 8.065], [1.308, 4.886, 8.352], [3.928, 4.273, 12.002], [1.235, 6.512, 10.746], [9.919, 5.189, 6.558], [6.54, 0.288, 9.9], [0.56, 6.152, 13.454], [6.574, 5.019, 8.466], [10.076, 2.051, 9.063], [5.82, 3.424, 6.142], [1.726, 2.619, 10.437], [5.753, 1.253, 10.941], [3.969, 1.019, 14.641], [1.65, 6.542, 12.331], [6.456, 7.503, 5.784], [4.341, 1.657, 10.206], [8.88, 8.143, 11.242], [7.07, 8.876, 7.998], [2.111, 8.058, 12.798], [6.517, 5.7, 11.564], [6.51, 5.043, 10.078], [7.894, 7.489, 12.36], [3.859, 1.162, 13.064], [9.419, 9.666, 11.001], [3.097, 2.569, 8.175], [2.08, 8.963, 5.979], [1.762, 10.338, 6.809], [2.645, 7.499, 6.46], [8.332, 1.097, 7.459], [2.472, 10.2, 8.253], [7.482, 9.965, 5.639], [10.321, 6.966, 8.508], [2.65, 8.909, 10.496], [4.007, 6.961, 5.771], [0.518, 5.778, 9.479], [0.323, 2.281, 15.739], [2.395, 1.121, 6.054], [9.467, 10.042, 9.415], [3.777, 4.125, 10.39], [0.201, 0.15, 7.139], [9.241, 6.435, 7.387], [7.943, 5.784, 8.079], [0.111, 2.9, 10.3], [3.154, 8.936, 8.987], [0.43, 9.736, 11.596], [3.213, 2.728, 9.753], [5.884, 4.93, 5.486], [5.528, 4.197, 22.497], [5.53, 7.698, 22.491], [8.056, 0.704, 22.692], [7.994, 9.632, 18.189], [8.053, 7.702, 22.688], [4.272, 0.697, 24.075], [5.52, 0.774, 20.291], [9.521, 4.2, 24.086], [2.802, 7.694, 22.682], [4.264, 7.964, 19.121], [6.802, 7.923, 18.607], [0.281, 0.71, 22.493], [3.628, 0.138, 19.796], [1.878, 5.803, 20.864], [4.273, 4.195, 24.08], [1.358, 3.634, 16.895], [2.513, 8.949, 18.95], [5.562, 2.449, 24.454], [4.858, 5.487, 20.05], [0.277, 4.197, 22.504], [9.522, 7.7, 24.075], [8.242, 1.893, 12.766], [6.685, 4.22, 19.911], [3.122, 2.443, 24.509], [2.443, 4.179, 18.618], [1.432, 10.054, 15.643], [0.313, 9.452, 24.438], [8.942, 3.339, 13.979], [1.69, 9.448, 22.97], [0.28, 7.696, 22.493], [2.806, 0.7, 22.684], [3.123, 9.445, 24.496], [7.141, 6.051, 20.858], [2.533, 1.743, 19.138], [3.272, 4.409, 20.465], [0.52, 2.351, 18.367], [8.372, 5.955, 24.508], [9.525, 0.701, 24.078], [5.532, 0.707, 22.495], [1.686, 2.447, 22.983], [6.436, 0.294, 18.637], [5.561, 9.448, 24.442], [4.342, 2.621, 19.922], [6.938, 5.95, 22.98], [0.172, 0.619, 16.889], [8.053, 4.201, 22.7], [6.927, 2.342, 20.798], [3.123, 5.95, 24.506], [5.803, 7.5, 20.336], [6.94, 9.452, 22.978], [1.724, 2.602, 20.812], [8.841, 0.958, 17.674], [9.911, 8.724, 20.798], [6.444, 4.032, 18.012], [4.27, 7.695, 24.07], [1.685, 5.945, 22.982], [8.374, 9.451, 24.506], [5.276, 8.294, 17.223], [0.312, 5.952, 24.454], [6.938, 2.451, 22.985], [6.392, 9.409, 20.909], [6.187, 3.354, 15.178], [2.924, 1.965, 17.108], [1.329, 9.152, 20.693], [6.819, 9.311, 16.365], [2.335, 4.32, 15.348], [8.928, 10.214, 20.047], [8.709, 4.112, 19.621], [8.374, 2.45, 24.514], [5.561, 5.949, 24.447], [0.314, 2.447, 24.457], [2.802, 4.196, 22.697], [9.459, 9.278, 16.425], [6.347, 7.351, 11.713], [0.758, 7.639, 15.712], [1.502, 7.586, 17.92], [2.601, 0.257, 12.522], [8.122, 8.157, 13.821], [0.699, 3.687, 13.576], [8.045, 9.567, 15.003], [4.647, 4.383, 16.328], [9.475, 7.76, 19.251], [4.82, 6.747, 16.262], [3.684, 9.541, 17.129], [1.377, 0.056, 18.409], [6.758, 2.387, 11.502], [3.062, 0.394, 16.049], [8.068, 2.948, 16.224], [8.123, 0.818, 14.537], [0.029, 5.119, 16.907], [9.584, 2.011, 20.298], [0.04, 5.637, 19.252]]}, "structure_after_r2SCAN": {"cell_angstrom": [10.5, 10.5, 30.0], "elements": "Si Si O O O O O Si O O Si O O O Si O O O Si O O Si Si O O O O Si O O O O Si O Si O Si O Si O O O O O Si O Si Si Si O O Si Si O O O O O O Si O O O O O Si O Si Si O Si O O O O Hf O Hf Hf Hf O O O O O O Hf Hf Hf O O O Hf Hf Hf O O O O O Hf O O O O Hf Hf O O Hf O Hf O O O Hf Hf O O O Hf Hf O O Hf O Hf Hf O Hf O Hf O O O O O O O O O O O O O O Ac O O O Ac Ga Ac O O O O O Ga Ac O O Ac Ac", "tags": "00011101010000001100100100011011000111101101111110000000010110110001011022212212211211211212211211212222111122221212121212111122212211111111222211111111111111111111", "positions_angstrom": [[7.484, 8.54, 6.45], [7.099, 0.85, 6.439], [1.597, 6.34, 6.108], [5.201, 0.453, 12.256], [5.414, 4.814, 12.408], [8.4, 0.114, 11.96], [4.735, 9.194, 9.117], [1.903, 9.394, 11.826], [6.748, 2.186, 5.572], [9.839, 2.373, 11.671], [2.865, 2.581, 6.575], [6.34, 3.605, 7.683], [8.898, 7.745, 6.497], [1.711, 3.65, 6.138], [1.023, 4.974, 6.75], [5.766, 0.5, 7.339], [2.876, 5.318, 12.422], [8.105, 5.688, 12.15], [5.43, 6.338, 6.214], [4.28, 2.982, 5.935], [3.686, 2.757, 12.691], [6.027, 9.98, 8.589], [9.657, 0.68, 8.269], [10.225, 4.508, 10.199], [5.428, 6.012, 7.829], [2.886, 7.628, 8.065], [1.308, 4.886, 8.352], [3.982, 4.226, 11.934], [1.309, 6.487, 10.666], [9.919, 5.189, 6.558], [6.563, 0.311, 9.853], [0.586, 5.965, 13.286], [6.574, 5.019, 8.466], [10.076, 2.051, 9.063], [5.82, 3.424, 6.142], [1.69, 2.641, 10.477], [5.769, 1.238, 10.915], [4.001, 0.954, 14.566], [1.695, 6.466, 12.244], [6.456, 7.503, 5.784], [4.304, 1.603, 10.214], [8.873, 8.136, 11.127], [7.07, 8.876, 7.998], [2.037, 8.01, 12.755], [6.569, 5.61, 11.552], [6.477, 4.994, 10.061], [8.007, 7.369, 12.264], [3.891, 1.062, 12.98], [9.326, 9.72, 11.034], [3.097, 2.569, 8.175], [2.08, 8.963, 5.979], [1.762, 10.338, 6.809], [2.645, 7.499, 6.46], [8.332, 1.097, 7.459], [2.472, 10.2, 8.253], [7.482, 9.965, 5.639], [10.321, 6.966, 8.508], [2.616, 8.891, 10.482], [4.007, 6.961, 5.771], [0.507, 5.762, 9.467], [0.429, 1.942, 15.437], [2.395, 1.121, 6.054], [9.422, 10.082, 9.435], [3.804, 4.084, 10.335], [0.201, 0.15, 7.139], [9.241, 6.435, 7.387], [7.943, 5.784, 8.079], [0.033, 2.884, 10.324], [3.154, 8.936, 8.987], [0.37, 9.739, 11.595], [3.178, 2.683, 9.758], [5.884, 4.93, 5.486], [5.353, 3.657, 22.144], [5.355, 7.157, 22.138], [7.88, 0.164, 22.338], [7.926, 9.203, 17.928], [7.877, 7.162, 22.335], [4.096, 0.157, 23.722], [5.39, 0.255, 19.948], [9.346, 3.66, 23.734], [2.626, 7.154, 22.329], [4.174, 7.471, 18.712], [6.717, 7.451, 18.253], [0.106, 0.17, 22.14], [3.52, -0.378, 19.454], [1.742, 5.296, 20.565], [4.098, 3.655, 23.727], [1.467, 3.221, 16.63], [2.409, 8.449, 18.589], [5.386, 1.909, 24.101], [4.71, 5.012, 19.693], [0.102, 3.657, 22.15], [9.346, 7.16, 23.722], [8.063, 1.9, 13.004], [6.444, 3.689, 19.447], [2.947, 1.903, 24.156], [2.297, 3.714, 18.421], [1.356, 9.791, 15.27], [0.138, 8.912, 24.084], [9.093, 3.317, 13.976], [1.514, 8.908, 22.617], [0.104, 7.156, 22.14], [2.63, 0.16, 22.331], [2.947, 8.905, 24.142], [6.979, 5.478, 20.491], [2.415, 1.235, 18.85], [3.166, 3.914, 20.18], [0.466, 1.871, 18.025], [8.196, 5.415, 24.155], [9.35, 0.161, 23.725], [5.357, 0.167, 22.142], [1.51, 1.907, 22.63], [6.291, -0.213, 18.317], [5.386, 8.908, 24.089], [4.234, 2.142, 19.641], [6.762, 5.41, 22.627], [0.047, 0.293, 16.546], [7.878, 3.66, 22.347], [6.776, 1.857, 20.432], [2.948, 5.41, 24.153], [5.697, 6.98, 19.938], [6.765, 8.912, 22.626], [1.567, 2.03, 20.514], [8.748, 0.62, 17.506], [9.784, 8.29, 20.49], [6.202, 3.535, 17.514], [4.095, 7.155, 23.717], [1.51, 5.404, 22.629], [8.199, 8.911, 24.153], [5.243, 7.795, 16.819], [0.136, 5.412, 24.101], [6.762, 1.911, 22.632], [6.266, 8.885, 20.572], [6.649, 2.599, 14.44], [2.934, 1.538, 16.888], [1.215, 8.638, 20.346], [6.758, 8.909, 16.042], [2.456, 4.009, 15.156], [8.81, 9.79, 19.772], [8.461, 3.618, 19.052], [8.198, 1.91, 24.161], [5.386, 5.409, 24.094], [0.138, 1.907, 24.104], [2.626, 3.656, 22.344], [9.411, 8.922, 16.294], [6.401, 7.25, 11.755], [0.691, 7.43, 15.372], [1.354, 7.071, 17.648], [2.579, 0.215, 12.486], [8.389, 7.921, 13.733], [0.787, 3.45, 13.38], [8.102, 9.348, 14.862], [4.886, 3.764, 15.464], [9.292, 7.363, 18.954], [5.125, 6.174, 15.84], [3.536, 8.952, 16.665], [1.315, -0.434, 17.997], [6.719, 2.375, 11.51], [3.006, -0.004, 15.788], [8.309, 2.822, 16.233], [8.573, 0.594, 14.651], [-0.083, 4.494, 16.652], [9.44, 1.594, 19.95], [-0.06, 5.231, 18.898]]}, "run_times": ["melt and quench of 2 cells with the learned potential PET-MAD, 64 runs (164 atoms): 3,773 to 7,438 s each on 4 vCPUs (AMD EPYC).", "r²SCAN relaxation, 128 runs (164 atoms): 340 to 8,489 s each on 16 vCPUs (AMD EPYC, Intel Xeon).", "HSE06 single point, 4 runs (164 atoms): 819 to 1,460 s each on 16 vCPUs (AMD EPYC)."]}